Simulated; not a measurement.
{"formula": "CuAu6Al3", "space_group": "P2_1/m", "property": "orbital make-up of the electronic states", "method": {"name": "r²SCAN, with Löwdin's projections of the states", "program": "our DFT code", "known_error": "In our tests on 61 crystals, our DFT code and VASP agreed within 0.05 eV on a centre and 1 point on a share nine times in ten, but another choice of orbitals often changes a share by 10 to 60% of itself, and typically moves a centre by 0.1 eV, or by 0.3 for an early metal's d and 0.7 for a metal's p."}, "notes": ["Our DFT code projects the states on free atoms' orbitals, made orthogonal by Löwdin's method, and our own script averages over energy, so counts and shares are approximate.", "A shell's centre is the mean energy of the middle 80% of its filled states, over all its element's atoms, and its marks are the means around their 10% and 90% points. Its count includes its share of the bonds, so a formally empty shell has one too.", "Energies are from the Fermi level, and states are counted down to −12 eV, or −17 for Al 3p. A shell may have gaps between its marks, so its centre is a mean and needn't be a level. Weight in a distant band can pull a mark far out, and the centre too.", "Densities of states are of both spins, and are converged to about 5%, except beside narrow peaks and in dips. Those at the Fermi level are averaged over about 0.1 eV, so beside a steep edge they take in its tail.", "These states are calculated without spin–orbit coupling, which would split Au 5d."], "caution": "Some of these results are doubtful; see the notes after them.", "values": {"filled_shells": {"Cu 3d": {"electrons_per_atom": 9.8, "centre_eV": -2.77, "lower_mark_eV": -4.6, "upper_mark_eV": -2.0}, "Au 5d": {"electrons_per_atom": 9.7, "centre_eV": -5.11, "lower_mark_eV": -6.8, "upper_mark_eV": -3.2}, "Al 3p": {"electrons_per_atom": 2.4, "centre_eV": -4.14, "lower_mark_eV": -7.9, "upper_mark_eV": -0.6}}, "states_at_the_fermi_level_per_eV_per_atom": 0.26, "mean_states_per_eV_per_atom_in_ranges_from_the_fermi_level": {"−1.5 to 0 eV": 0.33, "−0.3 to 0 eV": 0.27, "0 to 0.3 eV": 0.25, "0 to 1.5 eV": 0.26}, "shares_at_the_fermi_level_percent": {"Al 3p": 39, "Au 5d": 17, "Cu 3d": 3, "the rest": 41}, "states_at_the_fermi_level_per_eV_per_atom_of_its_element": {"Cu 3d": 0.091, "Au 5d": 0.073, "Al 3p": 0.34}}, "structure": {"cell": {"a": 8.964, "b": 4.201, "c": 10.195, "beta": 115.81}, "sites": [["Cu", "2e", 0.1647, 0.25, 0.46], ["Au", "2e", 0.0103, 0.25, 0.666], ["Au", "2e", 0.1259, 0.25, 0.0224], ["Au", "2e", 0.4555, 0.25, 0.6903], ["Au", "2e", 0.6494, 0.25, 0.545], ["Au", "2e", 0.6575, 0.25, 0.9839], ["Au", "2e", 0.7802, 0.25, 0.3349], ["Al", "2e", 0.3236, 0.25, 0.8674], ["Al", "2e", 0.3444, 0.25, 0.2894], ["Al", "2e", 0.9696, 0.25, 0.1789]], "relaxed_in": "r²SCAN", "starting_structure": "a calculated one from the Alexandria database"}, "ground_state": {"method": "r²SCAN", "program": "our DFT code", "energy_above_hull_meV_per_atom": 64, "magnetic_order": "none"}, "notes_on_the_results": {"notes": ["Within 1.5 eV of the Fermi level the density of states, per eV and atom and averaged over about 0.1 eV, is highest (0.37) at −0.90 eV. Within 1.5 eV of the Fermi level it is lowest (0.25) at +0.30 eV.", "The rest of the states lies in shells that aren't named, such as most elements' outer s, or in no orbital, as between the atoms. At the Fermi level it is so large that the named shells are a poor description. Most metals' empty p shells aren't projected on, so their neighbours' counts and shares take in part of that weight."]}, "run_times": {"this_property": ["Our DFT code, r²SCAN single point with density of states (20 atoms, 180 k-points, 896-point k-mesh for the density of states): 2.0 min on 16 vCPUs (Intel Xeon)."]}}